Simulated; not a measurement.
{"formula": "C10H20N4O3", "space_group": "P-1", "property": "spin–orbit splittings at the band edges", "method": {"name": "r²SCAN with spin–orbit coupling", "program": "dft", "known_error": "In our tests on 11 semiconductors with no atom heavier than tellurium, r²SCAN's split-off energies were typically 5% under the measured ones (in Carrier and Wei, arXiv:cond-mat/0403409), while its gaps are usually too narrow, and its spin splittings have had only one test against measurement (Sakano et al., arXiv:1205.3005)."}, "notes": ["The bands, and so the gap, were made self-consistent with spin–orbit coupling, with no atom moved.", "The crystal has an inversion, which with time reversal keeps every level twofold, so no band's spins are split.", "Coordinates of k are in the reciprocal axes of the conventional cell.", "The remaining notes are on the crystal's structure and ground state.", "In a crystal of molecules, the gap in r²SCAN+rVV10 was typically 35 to 45% narrower than by G₀W₀ in our tests."], "structure": {"cell": {"a": 8.05, "b": 8.542, "c": 9.317, "alpha": 109.55, "beta": 100.73, "gamma": 95.7}, "sites": [["C", "2i", 0.0272, 0.341, 0.2118], ["C", "2i", 0.0678, 0.0832, 0.7868], ["C", "2i", 0.128, 0.9197, 0.7854], ["C", "2i", 0.193, 0.8397, 0.6393], ["C", "2i", 0.1969, 0.5936, 0.2193], ["C", "2i", 0.2608, 0.9517, 0.9358], ["C", "2i", 0.3442, 0.3656, 0.2608], ["C", "2i", 0.3388, 0.6345, 0.143], ["C", "2i", 0.4033, 0.303, 0.6498], ["C", "2i", 0.475, 0.4092, 0.1757], ["H", "2i", 0.0247, 0.1421, 0.8936], ["H", "2i", 0.0376, 0.9405, 0.3144], ["H", "2i", 0.0744, 0.6093, 0.1579], ["H", "2i", 0.0992, 0.8324, 0.535], ["H", "2i", 0.1744, 0.1705, 0.7833], ["H", "2i", 0.1845, 0.2591, 0.4899], ["H", "2i", 0.2239, 0.6786, 0.3417], ["H", "2i", 0.2191, 0.7138, 0.6274], ["H", "2i", 0.2042, -0.0038, 0.0367], ["H", "2i", 0.1946, 0.4222, 0.6635], ["H", "2i", 0.311, 0.9187, 0.6447], ["H", "2i", 0.3134, 0.8395, 0.9357], ["H", "2i", 0.3012, 0.5626, 0.0172], ["H", "2i", 0.3213, 0.2314, 0.2393], ["H", "2i", 0.3574, 0.7685, 0.1607], ["H", "2i", 0.3651, 0.0503, 0.9471], ["H", "2i", 0.3938, 0.4315, 0.3875], ["H", "2i", 0.3881, 0.9635, 0.4066], ["H", "2i", 0.4296, 0.3432, 0.0491], ["H", "2i", 0.4041, 0.6277, 0.7859], ["O", "2i", 0.0319, 0.1879, 0.2213], ["O", "2i", 0.1035, 0.5962, 0.7994], ["O", "2i", 0.3355, 0.0663, 0.4363], ["N", "2i", 0.1825, 0.4186, 0.2115], ["N", "2i", 0.2574, 0.3492, 0.5888], ["N", "2i", 0.4579, 0.167, 0.5773], ["N", "2i", 0.5018, 0.5903, 0.2026]], "relaxed_in": "r²SCAN+rVV10", "starting_structure": "a measured one from the Crystallography Open Database"}, "values": {"r²SCAN_gap_without_the_coupling_eV": 4.44, "r²SCAN_gap_with_the_coupling_eV": 4.44, "valence_top_at": "zone-boundary point k = (0, 0, 0.5)", "conduction_bottom_at": "Γ", "valence_spin_splitting_meV": 0, "valence_spin_splitting_coefficient_α_eV_Å": 0, "conduction_spin_splitting_meV": 0, "conduction_spin_splitting_coefficient_α_eV_Å": 0}, "ground_state": {"method": "r²SCAN+rVV10", "program": "dft", "energy_above_hull_meV_per_atom": 177, "magnetic_order": "none"}, "notes_on_the_results": {"notes": ["Without the coupling, neither edge is a threefold level that lies clear of the other bands, so no split-off energy is given.", "The remaining notes are on the crystal's structure and ground state.", "Its volume ends 9% smaller than in the measured structure from which it began. The calculation leaves out thermal and zero-point expansion."]}, "run_times": {"this_property": ["r²SCAN single point, 2 runs (74 atoms): 14 s (18 k-points) and 39 s (96 k-points) on 16 vCPUs (Intel Xeon).", "r²SCAN single point with band energies, 2 runs (74 atoms, 18 k-points): 15 s (bands at 96 k-points) and 17 s (bands at 14 k-points) on 16 vCPUs.", "r²SCAN+SOC single point with band energies (74 atoms, 18 k-points, with a search for the band edges over many further k-points): 58 s on 16 vCPUs (Intel Xeon).", "Together these used 38 vCPU-minutes."]}}